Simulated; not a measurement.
{"formula": "Mg15In4Al", "space_group": "P4/mmm", "property": "orbital make-up of the electronic states", "method": {"name": "r²SCAN, with Löwdin's projections of the states", "program": "our DFT code", "known_error": "In our tests on 61 crystals, our DFT code and VASP agreed within 0.05 eV on a centre and 1 point on a share nine times in ten, but another choice of orbitals often changes a share by 10 to 60% of itself, and typically moves a centre by 0.1 eV, or by 0.3 for an early metal's d and 0.7 for a metal's p."}, "notes": ["Our DFT code projects the states on free atoms' orbitals, made orthogonal by Löwdin's method, and our own script averages over energy, so counts and shares are approximate.", "A shell's centre is the mean energy of the middle 80% of its filled states, over all its element's atoms, and its marks are the means around their 10% and 90% points. Its count includes its share of the bonds, so a formally empty shell has one too.", "Energies are from the Fermi level, and states are counted down to −17 eV. A shell may have gaps between its marks, so its centre is a mean and needn't be a level. Weight in a distant band can pull a mark far out, and the centre too.", "Densities of states are of both spins, and are converged to about 5%, except beside narrow peaks and in dips. Those at the Fermi level are averaged over about 0.1 eV, so beside a steep edge they take in its tail.", "These states are calculated without spin–orbit coupling, which would split In 5p."], "caution": "Some of these results are doubtful; see the notes after them.", "values": {"filled_shells": {"In 5s": {"electrons_per_atom": 1.7, "centre_eV": -5.6, "lower_mark_eV": -7.7, "upper_mark_eV": -2.0}, "In 5p": {"electrons_per_atom": 3.5, "centre_eV": -2.49, "lower_mark_eV": -5.2, "upper_mark_eV": -0.5}, "Al 3p": {"electrons_per_atom": 3.5, "centre_eV": -2.41, "lower_mark_eV": -5.1, "upper_mark_eV": -0.5}}, "states_at_the_fermi_level_per_eV_per_atom": 0.39, "mean_states_per_eV_per_atom_in_ranges_from_the_fermi_level": {"−1.5 to 0 eV": 0.38, "−0.3 to 0 eV": 0.38, "0 to 0.3 eV": 0.4, "0 to 1.5 eV": 0.37}, "shares_at_the_fermi_level_percent": {"In 5p": 34, "Al 3p": 9, "In 5s": 3, "the rest": 54}, "states_at_the_fermi_level_per_eV_per_atom_of_its_element": {"In 5s": 0.057, "In 5p": 0.67, "Al 3p": 0.68}}, "structure": {"cell": {"a": 4.44, "c": 22.216}, "sites": [["Mg", "1a", 0, 0, 0], ["Mg", "2e", 0, 0.5, 0.5], ["Mg", "2g", 0, 0, 0.1972], ["Mg", "2g", 0, 0, 0.3992], ["Mg", "4i", 0, 0.5, 0.0957], ["Mg", "4i", 0, 0.5, 0.2982], ["In", "2h", 0.5, 0.5, 0.1974], ["In", "2h", 0.5, 0.5, 0.3991], ["Al", "1c", 0.5, 0.5, 0]], "relaxed_in": "r²SCAN", "starting_structure": "a calculated one from the Alexandria database"}, "ground_state": {"method": "r²SCAN", "program": "our DFT code", "energy_above_hull_meV_per_atom": 7, "magnetic_order": "none"}, "notes_on_the_results": {"notes": ["Within 1.5 eV of the Fermi level the density of states, per eV and atom and averaged over about 0.1 eV, is highest (0.43) at +0.95 eV. Within 1.5 eV of the Fermi level it is lowest (0.30) at +1.35 eV.", "The rest of the states lies in shells that aren't named, such as most elements' outer s, or in no orbital, as between the atoms. At the Fermi level it is so large that the named shells are a poor description. Most metals' empty p shells aren't projected on, so their neighbours' counts and shares take in part of that weight."]}, "run_times": {"this_property": ["Our DFT code, r²SCAN single point with density of states (20 atoms, 192 k-points, 675-point k-mesh for the density of states): 31 s on 16 vCPUs (AMD EPYC)."]}}